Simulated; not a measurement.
{"formula": "Sr2MgWO6", "space_group": "Fm-3m", "property": "Seebeck coefficient against doping and temperature", "of": {"carriers": "electrons"}, "method": {"name": "Boltzmann equation at a constant relaxation time, on HSE06's bands with spin–orbit coupling, as our own script fitted them to its levels and r²SCAN's", "program": "The DFT code and BoltzTraP2 26.3.1", "known_error": "In our only tests with gaps over 1 eV in r²SCAN, on three oxides and TiCoSb, whose gaps reach 2.2 eV, it fell short of all 14 measured coefficients, typically by a third."}, "notes": ["BoltzTraP2 interpolated the bands from 61 k-points that symmetry leaves distinct, and misses further points near the edges by about 1 meV.", "Each mass is that of one parabolic band with as many electrons and the same conductivity or Seebeck coefficient.", "While one sign of carrier conducts, the coefficient depends on how the relaxation time changes with energy, and not on its length. The second set of values has scattering in proportion to the density of states, which in doped crystals missed measurements by more, nearly always falling short, and sometimes had the wrong sign.", "Doping only moves the Fermi level in the static crystal's bands, which is crude at 10²¹ per cm³. Phonon drag and polarons are left out, and whether the crystal can be so doped or so heated isn't calculated.", "The remaining notes are on the crystal's structure and ground state.", "A real form can lie above another if it is made at high pressure or temperature. DFT can also misrank two forms, as r²SCAN puts rutile above anatase, and hcp Co above bcc.", "In a wide-gap oxide of Ti, V, Nb, Ta, Mo or W, the gap in r²SCAN is typically 0 to 15% below the measured edge of absorption, by our tests."], "caution": "Some of these results are doubtful; see the notes after them.", "values": {"net_doping_per_cm3": [1e+18, 1e+19, 1e+20, 1e+21], "seebeck_coefficient_microvolt_per_K": {"300 K": [-714, -516, -318, -129], "600 K": [-777, -578, -380, -183], "900 K": [-808, -609, -411, -212]}, "seebeck_coefficient_with_scattering_by_density_of_states_microvolt_per_K": {"300 K": [-679, -481, -287, -116], "600 K": [-758, -559, -362, -168], "900 K": [-790, -592, -393, -195]}, "conductivity_over_relaxation_time_1e18_per_ohm_m_s": {"300 K": [0.021, 0.21, 2.1, 20], "600 K": [0.019, 0.19, 1.9, 18], "900 K": [0.017, 0.17, 1.7, 16]}, "fermi_level_above_the_conduction_band_bottom_eV": {"300 K": [-0.15, -0.09, -0.03, 0.05], "600 K": [-0.35, -0.24, -0.12, 0.02], "900 K": [-0.58, -0.4, -0.22, -0.02]}, "conductivity_mass_in_electron_masses": {"300 K": [1.3, 1.3, 1.4, 1.4], "600 K": [1.5, 1.5, 1.5, 1.6], "900 K": [1.7, 1.7, 1.7, 1.8]}, "seebeck_mass_in_electron_masses": {"300 K": [5.5, 5.5, 5.5, 4.9], "600 K": [4.5, 4.5, 4.5, 4.1], "900 K": [3.8, 3.8, 3.8, 3.5]}, "highest_power_factor_over_relaxation_time_1e10_W_per_m_K2_s": {"300 K": 35, "600 K": 60, "900 K": 72}, "doping_at_that_power_factor_per_cm3": {"300 K": 6e+20, "600 K": 1e+21, "900 K": 1e+21}, "seebeck_coefficient_at_that_power_factor_microvolt_per_K": {"300 K": -168, "600 K": -183, "900 K": -212}, "gap_of_these_bands_eV": 4.31}, "structure": {"cell": {"a": 7.911}, "sites": [["Sr", "8c", 0.25, 0.25, 0.25], ["Mg", "4a", 0, 0, 0], ["W", "4b", 0.5, 0.5, 0.5], ["O", "24e", 0.2581, 0, 0]], "relaxed_in": "r²SCAN", "starting_structure": "a calculated one from the Materials Project"}, "ground_state": {"method": "r²SCAN", "program": "dft", "energy_above_hull_meV_per_atom": 6, "magnetic_order": "none"}, "notes_on_the_results": {"notes": ["The bands are r²SCAN's, corrected by a fit to HSE06's own levels at 38 k-points. Near the edges the fit misses a point that is left out of it by about 2 meV, on average.", "The bands have a gap of 4.31 eV, against a gap of 3.29 eV in r²SCAN with spin–orbit coupling.", "Within 0.3 eV of their bottom, the conduction bands have minima at Γ (one valley, shared by 2 bands) and at X (3 valleys). Valleys with a barrier of under 15 meV between them count as one.", "The highest power factor is sought among the dopings of 10¹⁷ to 10²¹ per cm³ that give the coefficient the carriers' own sign, and leave the Fermi level within 0.5 eV of the gap. At 600 and 900 K it is still rising at one of those limits.", "The remaining notes are on the crystal's structure and ground state.", "The crystal lies 6 meV per atom above another structure of this formula, one from the Materials Project in space group I4/m."]}, "run_times": {"this_property": ["r²SCAN+SOC single point with band energies, 3 runs (10 atoms, 4×4×4 k-mesh): from 10 s (bands at 8 k-points) to 18 s (bands at 20 k-points) on 4 vCPUs (AMD EPYC), summing to 38 s.", "r²SCAN+SOC single point with band energies (10 atoms, 4×4×4 k-mesh, bands at 59 k-points): 11 s on 16 vCPUs (AMD EPYC).", "Gaussian-process model of a hybrid's correction to the bands, 3 runs: 1 to 2 s each on 4 vCPUs (AMD EPYC), summing to 5 s.", "HSE06+SOC single point with band energies, 2 runs (10 atoms, 4×4×4 k-mesh, light settings): 46 s (bands at 18 k-points) and 48 s (bands at 12 k-points) on 16 vCPUs (AMD EPYC).", "BoltzTraP2, band interpolation and Boltzmann transport (10 atoms, 9 bands, 61 irreducible k-points): 8 s on 4 vCPUs (AMD EPYC).", "BoltzTraP2, band interpolation and search for valleys (10 atoms, 9 bands, 61 irreducible k-points): 4 s on 4 vCPUs (AMD EPYC).", "Together these used 32 vCPU-minutes."]}}